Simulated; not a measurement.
{"title": "A matched pair for the selective deposition of Ru: Ru(EtCp)₂, with EtOH as the inhibitor, on Ru(0001) and on HfO₂", "precursor": "Ru(EtCp)₂ [bis(ethylcyclopentadienyl)ruthenium]", "inhibitor": "EtOH [ethanol]", "co-reactant": "H₂ [hydrogen]", "series": ["Selective deposition: each precursor, after EtOH [ethanol], on two surfaces. The first is bare Ru(0001), and the second is amorphous HfO₂ with 6.7 OH per nm²", "Selective deposition: Ru(EtCp)₂ [bis(ethylcyclopentadienyl)ruthenium], after each inhibitor, on two surfaces. The first is bare Ru(0001), and the second is amorphous HfO₂ with 6.7 OH per nm²", "Selective deposition: Ru(EtCp)₂ [bis(ethylcyclopentadienyl)ruthenium], after EtOH [ethanol], on two surfaces. The first is bare Ru(0001), and the second is each member in turn"], "method": "Plane-wave PAW DFT, on periodic slabs. Learned potentials quenched any glass and proposed the poses and paths, and r²SCAN+rVV10 refined the lowest, so it gives the structures, bond lengths and charges. The other functionals' energies are single points on those structures, with hybrids only where the slab has a gap. A lower pose or path may exist, and only a few sorts of first reaction were searched. On a layer those were up to three sorts at what is left of the surface, and one attack on the inhibitor.", "known_errors": "Such calculations failed our test of whether they predict a measured selectivity. A kinetic rule, which we fixed beforehand, turned their energies into a call of growth on one surface, on the other, or with no selectivity. It was right for 22 of 50 published cases (44%), where always saying “no selectivity” is right for 25. Of the 25 selective cases it got 6 and had 3 backwards, and it called 9 of the other 25 selective. Where all the functionals agreed it was right for 19 of 38. On 24 further cases it got 11, as does that same guess. This tests the slabs, the energies and that rule together, and says nothing of any one energy's accuracy. The simpler comparisons of rates that are given here weren't tested themselves, and neither they nor the methods' agreement should be read as a forecast of whether or where a film grows. Each surface is one small, ideal patch, which is taken to stay as it is. A rate is that of the most reactive site that was found, however scarce, so a face with few such sites can seem as reactive as one with many. Steps, grain boundaries, dirt, later reactions, the precursor's decomposition in the gas and the growth of nuclei are left out, so a ratio of first steps' rates isn't a film's selectivity. This method's transition states missed our check against measurements: r²SCAN+rVV10 put 18 of 19, mostly of small molecules on silicon and metals, lower against the gas than experiments do, and was off by 0.38 eV on average (76% of their mean size, or 3.7 decades in a rate at 250 °C), and rev-vdW-DF2 by 0.30 eV (59%). A second check judged r²SCAN+rVV10's mean errors by pass marks that we fixed beforehand. Its measurements are mostly of small molecules, and its desorptions mostly of weakly bound ones, near 200 K. The 55 free-energy barriers to desorption from metals were 22% off, mostly too high, which passes, but is no better than guessing one value for all (rev-vdW-DF2 was 30% off, mostly too low, and misses). Without Au and Ag r²SCAN+rVV10's error is 32%, which would miss. The 31 on bare oxides and graphite were 18% off, which passes (rev-vdW-DF2 was 29% off, and misses). The 20 prefactors of desorption were 1.5 decades off, mostly too high, which only just passes, but is no better than guessing one value for all. The 16 free-energy barriers to a first reaction on metals were 26% off, mostly too low, which misses (rev-vdW-DF2 was 26% off, mostly too low, and misses). The 14 free-energy barriers to a layer's decomposition on metals were 51% off, mostly too high, which misses, and is no better than guessing one value for all (rev-vdW-DF2 was 50% off, and misses). The worst was four times too high, in a perfect layer that left its fragments no free site, and 3 more layers gave no value. The 10 chances that a precursor reacts at a collision were 4.2 decades off, too high in 8, which misses, and is no better than guessing one value for all (rev-vdW-DF2 was 4.0 decades off, too high in 8, and misses). About half of those references are our estimates from the dose that saturates a face, whereas the calculation is for its best site. The 12 chances that H₂ or CH₄ reacts at a collision with a metal were 1.6 decades off, too high in 12, which passes (rev-vdW-DF2 was 1.0 decades off, too high in 10, and passes). The 43 full layers' densities were 27% off, which misses. On metals the outcome was right for 42 of 43 molecules that react on heating, and 18 of 27 that leave whole, which misses. Another 5 of its slowest cases hadn't ended. No rate was checked for a precursor of Mo, Ru or Hf, on a native oxide, or for any precursor on a layer.", "definitions": "Energies are electronic ones, in eV, with no zero-point term. A binding energy, a top and a reaction energy count from the surface and the molecule apart, and are negative where they lie lower. A reaction's top is its highest saddle, or what stands in for one, and its products may lie higher still. Its barrier is that top above the whole molecule's bound state, as it's given. No barrier was searched between that state and the gas or a path's start, so the desorption barrier is taken as the binding's size. A reaction's values are those of the site where its path was followed, and its product may lie lower at another. A table of the fastest reaction's rates takes each method's own fastest at each temperature. But on a layer each reaction's way in from the gas was followed too, and gives the top where it's the harder step. A layer's loss counts from the intact layer, with any co-reactant apart. It's that of one of the better-held molecules, so a weaker one may go sooner, and the last ones later. A method that has no value for it is given r²SCAN+rVV10's in the fates. Those and the uptakes are a freshly dosed layer's, before any co-reactant. A star marks what is bound to the surface, and ·H a molecule or ligand that has taken up a hydrogen.", "rates": {"about": "Rates are by transition-state theory, from each named method's energies on r²SCAN+rVV10's structures, with a value for each temperature. The spread is the range of the methods' logarithms. rev-vdW-DF2 and optB88-vdW are close kin, so their agreement shows little. Gases are ideal, with their translation, rigid rotation, symmetry number and spin. Calculated vibrations are r²SCAN+rVV10's harmonic ones, of the whole molecule and of the surface's light atoms that it engages. A small imaginary one counts as real, and any under 50 cm⁻¹ is raised to that. Estimated vibrations come from a rule of ours, which turns a gas's rigid motions into soft vibrations and is fitted to calculated ones, so their prefactors are only typical ones. On 919 calculated states, most of them outside that fit, it misses the free energy's thermal part by 12% on average (about 13-fold in a rate at 280 °C), and by far more with bulky ligands, so it's shifted to match a like calculated state where there is one. For a bulky precursor that is bonded or reacting on an insulator's layer, that shift instead comes from fits of ours to how tightly its structure is held, made on about 4,000 calculated states. With each face left out in turn, they miss those states' thermal part by 5% on average (about threefold in a rate at 250 °C). They're less sure in the most crowded states, and at a top that is no saddle. On a conductor's layer the same fits are used, and are less sure, since they were made on insulators. They're corrected there by half of their mean miss on the clean face, for that precursor or else for others. Every site is taken to cover 0.2 nm², to match the calculated one, to ignore its neighbours and to trap each molecule that strikes it while it's empty. Desorption follows from that by detailed balance. “At once” marks a constant over kT/h, about 10¹³ s⁻¹, where this theory fails and no spread is given. A reaction's rate is how fast an unreacted site is converted for good, if that were its only reaction. A product can fall back until its by-product leaves, or until a further step uses it up, which is assumed to take a second. Only the time that a site spends unreacted is counted, so a rate can exceed that step's. A layer's group that leaves as a molecule counts as lost only once it's in the gas. An H atom that splits off an arriving molecule on a metal is assumed not to return. The rate includes the wait for a molecule, so it can't exceed the collisions, and methods that all reach that limit may still differ on the barrier. Tunnelling, other conformers and a weakly bound molecule's free gliding are left out, so the spread isn't the whole error. These are single steps on an ideal face, and not rates of growth.", "celsius": [150, 250, 350], "pressures_Pa": {"precursor": 10, "inhibitor": 100, "co-reactant": 100}}, "surfaces": {"Ru(0001)": {"is": "bare Ru(0001)", "work_function_eV": {"r²SCAN+rVV10": 5.15}}, "HfO₂": {"is": "amorphous HfO₂ with 6.7 OH per nm²", "note": "This is one patch of 1.2 nm² of one glass, whose sites differ from each other and from other patches'.", "slab's_band_edges_from_the_vacuum_eV": {"r²SCAN+rVV10": {"highest_filled": -5.69, "lowest_empty": -1.4}, "HSE06-D3(BJ)": {"highest_filled": -6.39, "lowest_empty": -1.07}}}}, "precursor_on_the_clean_surfaces": {"Ru(0001)": {"cell": "1.01 nm², 64 atoms before the gas, 3×3 k-points and 510 eV", "doubts": ["Some of these results are doubtful; see the notes after them."], "whole_molecule": {"held_by": "3 bonds between its Ru and the face's Ru and 5 bonds between its C and the face's Ru", "shortest_distances_Å": {"its Ru to the face's Ru": 2.56, "its C to the face's Ru": 2.14}, "its_most_stretched_bond": "Ru–C, by 114%", "bader_charge_of_the_bound_molecule_e": -0.38, "binding_energy_eV": {"r²SCAN+rVV10": -3.15, "rev-vdW-DF2": -2.7, "optB88-vdW": -2.62, "spread": "0.53 eV (17%)"}, "vibrations": "calculated", "desorption": {"log10_prefactor_per_second_at_250_C": 18.1, "log10_rate_constant_per_second": {"r²SCAN+rVV10": [-20.3, -13.0, -8.0], "rev-vdW-DF2": [-15.0, -8.6, -4.3], "optB88-vdW": [-14.0, -7.9, -3.7], "spread": [6.3, 4.3]}}}, "fastest_reaction_by_r²SCAN+rVV10_at_250_C": {"equation": "Ru(EtCp)₂ → C₁₄H₁₇Ru* + H*, by C–H scission", "doubts": ["Its top is the highest structure on the lowest way through all that DFT's search calculated, and may be no true saddle.", "Some of these results are doubtful; see the notes after them."], "sort": "scission of one of its C–H bonds", "lengths_at_its_top_Å": {"C–H, parting": 1.44}, "bader_charge_of_the_gas's_atoms_at_its_end_e": -0.59, "reaction_energy_eV": {"r²SCAN+rVV10": -3.94, "rev-vdW-DF2": -3.44, "optB88-vdW": -3.31, "spread": "0.63 eV (16%)"}, "vibrations": "calculated", "log10_prefactor_per_second_at_250_C": 13.0, "notes_on_the_results": {"doubts": ["An approximate top stands in for its transition state, so its rate is rough.", "On its path the molecule comes near its periodic image, so the values include that contact."]}}, "other_reactions": [{"equation": "Ru(EtCp)₂ → Ru(EtCp)* + EtCp*", "no_result": "DFT followed it, but its top, its product or its rate was unsound, so its values are left out. As calculated it wasn't clearly faster than those that are given, though it might be."}], "notes_on_the_results": {"doubts": ["The bound molecule comes within 2.3 Å of its periodic image, so its energy includes that contact.", "The bound molecule has a bond far longer than in the gas (Ru–C, by 114%), so it's only loosely called whole. Its binding, and the barriers that count from it, are those of a molecule that has already opened or partly come apart."]}}, "HfO₂": {"cell": "1.19 nm², 105 atoms before the gas, 1×1 k-points and 540 eV", "doubts": ["Some of these results are doubtful; see the notes after them."], "whole_molecule": {"held_by": "no bond or hydrogen bond, going by distances", "shortest_distances_Å": {"its H to the face's Hf": 2.99}, "bader_charge_of_the_bound_molecule_e": 0.01, "binding_energy_eV": {"r²SCAN+rVV10": -1.4, "rev-vdW-DF2": -1.16, "optB88-vdW": -1.54, "HSE06-D3(BJ)": -1.65, "ωB97M-V": -1.52, "spread": "0.49 eV (35%)"}, "vibrations": "calculated", "desorption": {"log10_prefactor_per_second_at_250_C": 17.6, "log10_rate_constant_per_second": {"r²SCAN+rVV10": [2.2, 5.2, 7.2], "rev-vdW-DF2": [5.0, 7.5, 9.1], "optB88-vdW": [0.5, 3.8, 6.0], "HSE06-D3(BJ)": [-0.7, 2.8, 5.2], "ωB97M-V": [0.8, 4.0, 6.2], "spread": [5.7, 3.9]}}}, "fastest_reaction_by_r²SCAN+rVV10_at_250_C": {"equation": "O–H* + Ru(EtCp)₂ → O–Ru(EtCp)* + EtCpH", "sort": "exchange of its EtCp with the face's O–H", "lengths_at_its_top_Å": {"O–H, parting": 1.8, "H–C, forming": 1.14, "Ru–O, forming": 2.99}, "reaction_energy_with_the_by_product_in_the_gas_eV": {"r²SCAN+rVV10": 1.28, "rev-vdW-DF2": 1.4, "optB88-vdW": 1.08, "HSE06-D3(BJ)": 1.24, "ωB97M-V": 1.3, "spread": "0.32 eV (25%)"}, "desorption_barrier_of_the_by_product_eV": {"r²SCAN+rVV10": 1.38, "rev-vdW-DF2": 1.33, "optB88-vdW": 1.45, "HSE06-D3(BJ)": 1.23, "ωB97M-V": 1.15, "spread": "0.30 eV (22%)"}, "vibrations": "calculated", "log10_prefactor_per_second_at_250_C": 11.8}, "other_reactions": [{"equation": "Ru(EtCp)₂ → Ru(EtCp)* + EtCp*", "doubts": ["Some of these results are doubtful; see the notes after them."], "r²SCAN+rVV10": {"reaction_energy_eV": 1.53}, "notes_on_the_results": {"doubts": ["At 250 °C its product mostly falls back.", "Its saddle is very loose, or another motion's."]}}], "notes_on_the_results": {"doubts": ["The bound molecule comes within 2.5 Å of its periodic image, so its energy includes that contact."]}}}, "inhibitor_on_the_clean_surfaces": {"Ru(0001)": {"cell": "1.01 nm², 64 atoms before the gas, 3×3 k-points and 540 eV", "whole_molecule": {"held_by": "1 bond between its O and the face's Ru", "shortest_distances_Å": {"its O to the face's Ru": 2.25}, "bader_charge_of_the_bound_molecule_e": 0.02, "binding_energy_eV": {"r²SCAN+rVV10": -1.01, "rev-vdW-DF2": -0.82, "optB88-vdW": -0.85, "spread": "0.19 eV (19%)"}, "vibrations": "calculated", "desorption": {"log10_prefactor_per_second_at_250_C": 16.4, "log10_rate_constant_per_second": {"r²SCAN+rVV10": [5.4, 7.5, 8.9], "rev-vdW-DF2": [7.6, 9.3, 10.5], "optB88-vdW": [7.2, 9.0, 10.2], "spread": [2.2, 1.8, 1.6]}}}, "fastest_reaction_by_r²SCAN+rVV10_at_250_C": {"equation": "EtOH → C₂H₅O* + H*, by C–H scission", "doubts": ["Some of these results are doubtful; see the notes after them."], "sort": "scission of one of its C–H bonds", "lengths_at_its_top_Å": {"C–H, parting": 1.52}, "bader_charge_of_the_gas's_atoms_at_its_end_e": -0.55, "reaction_energy_eV": {"r²SCAN+rVV10": -1.32, "rev-vdW-DF2": -1.01, "optB88-vdW": -0.89, "spread": "0.43 eV (33%)"}, "vibrations": "calculated", "log10_prefactor_per_second_at_250_C": 12.0, "notes_on_the_results": {"doubts": ["By r²SCAN+rVV10 at 250 °C its H could return within a second, so its rate holds only if that H is carried off."]}}, "other_reactions": [{"equation": "EtOH → OEt* + H*, by O–H scission", "r²SCAN+rVV10": {"reaction_energy_eV": -1.74}}]}, "HfO₂": {"cell": "1.19 nm², 105 atoms before the gas, 1×1 k-points and 540 eV", "whole_molecule": {"held_by": "1 bond between its O and the face's Hf and 1 hydrogen bond between its H and the face's O", "shortest_distances_Å": {"its O to the face's Hf": 2.28, "its H to the face's O": 1.73}, "its_most_stretched_bond": "O–H, by 4%", "bader_charge_of_the_bound_molecule_e": 0.01, "binding_energy_eV": {"r²SCAN+rVV10": -1.2, "rev-vdW-DF2": -1.04, "optB88-vdW": -1.2, "HSE06-D3(BJ)": -1.16, "ωB97M-V": -1.21, "spread": "0.17 eV (14%)"}, "vibrations": "calculated", "desorption": {"log10_prefactor_per_second_at_250_C": 17.5, "log10_rate_constant_per_second": {"r²SCAN+rVV10": [4.4, 7.0, 8.6], "rev-vdW-DF2": [6.4, 8.5, 10.0], "optB88-vdW": [4.5, 7.0, 8.7], "HSE06-D3(BJ)": [4.9, 7.3, 9.0], "ωB97M-V": [4.4, 6.9, 8.6], "spread": [2.0, 1.6, 1.4]}}}, "fastest_reaction_by_r²SCAN+rVV10_at_250_C": {"equation": "OH* + EtOH → OEt* + H₂O", "sort": "condensation of its O–H with the face's O–H group", "lengths_at_its_top_Å": {"O–H, parting": 1.18, "H–O, forming": 1.24, "Hf–O, forming": 2.22}, "reaction_energy_with_the_by_product_in_the_gas_eV": {"r²SCAN+rVV10": -0.07, "rev-vdW-DF2": -0.04, "optB88-vdW": -0.09, "HSE06-D3(BJ)": -0.12, "ωB97M-V": -0.05, "spread": "0.08 eV"}, "desorption_barrier_of_the_by_product_eV": {"r²SCAN+rVV10": 0.97, "rev-vdW-DF2": 0.82, "optB88-vdW": 0.91, "HSE06-D3(BJ)": 0.85, "ωB97M-V": 0.98, "spread": "0.16 eV (16%)"}, "vibrations": "calculated", "log10_prefactor_per_second_at_250_C": 13.0}, "other_reactions": [{"equation": "EtOH → OEt* + H*, by O–H scission", "r²SCAN+rVV10": {"reaction_energy_eV": -1.04}, "notes_on_the_results": {"doubts": ["At 250 °C its product mostly falls back."]}}]}}, "inhibitor_layers": {"Ru(0001)": {"form": "a layer of C₂H₅O from EtOH, held by O–Ru bonds (EtOH → C₂H₅O* + ½ H₂)", "molecules_in_the_cell": 9, "molecules_per_nm2": 5.7, "height_Å": 4.6, "bonds_to_the_face": {"O–Ru": {"for_each_molecule": 2.6, "mean_Å": 2.17}}, "share_of_the_face_hidden_from_above": 0.93, "widest_opening_from_above_Å": 1.1, "widest_opening_with_one_missing_Å": 1.6, "energy_of_adding_the_first_eV": {"r²SCAN+rVV10": -1.15, "rev-vdW-DF2": -1.01, "optB88-vdW": -1.08, "spread": "0.14 eV (12%)"}, "loss_by_heat": {"equation": "C₂H₅O* → C₂H₄O + H*", "doubts": ["Some of these results are doubtful; see the notes after them."], "note": "In r²SCAN+rVV10 its top is crossed far faster than this, and the rate is set by the escape of what leaves.", "reaction_energy_with_the_by_product_adsorbed_eV": {"r²SCAN+rVV10": -0.02, "rev-vdW-DF2": -0.02, "optB88-vdW": 0.07, "spread": "0.09 eV"}, "reaction_energy_with_the_by_product_in_the_gas_eV": {"r²SCAN+rVV10": 1.34, "rev-vdW-DF2": 1.13, "optB88-vdW": 1.29, "spread": "0.21 eV (16%)"}, "vibrations": "calculated", "log10_rate_per_molecule_per_second": {"r²SCAN+rVV10": [3.2, 6.1, 8.0], "rev-vdW-DF2": [5.7, 8.0, 9.2], "optB88-vdW": [4.8, 7.2, 8.6], "spread": [2.5, 1.9, 1.2]}, "notes_on_the_results": {"doubts": ["The layer is crowded, in that its weakest molecule gains 0.6 eV less than a lone one in r²SCAN+rVV10. Any one molecule's loss can relieve that, so a fast loss may only thin the layer."]}}}, "HfO₂": {"form": "a layer of C₂H₅O from EtOH, held by O–Hf bonds, in place of some of the face's OH (EtOH + OH* → C₂H₅O* + H₂O)", "molecules_in_the_cell": 7, "molecules_per_nm2": 5.9, "height_Å": 2.4, "bonds_to_the_face": {"O–Hf": {"for_each_molecule": 1.7, "mean_Å": 2.14}}, "share_of_the_face_hidden_from_above": 0.85, "widest_opening_from_above_Å": 3.0, "widest_opening_with_one_missing_Å": 3.3, "face's_protons_left_in_the_cell": {"O–H": 1}, "energy_of_adding_the_first_eV": {"r²SCAN+rVV10": -0.16, "rev-vdW-DF2": -0.15, "optB88-vdW": -0.19, "HSE06-D3(BJ)": -0.18, "ωB97M-V": -0.16, "spread": "0.04 eV (25%)"}, "loss_by_heat": {"equation": "C₂H₅O* + H* → EtOH", "reaction_energy_with_the_by_product_in_the_gas_eV": {"r²SCAN+rVV10": 1.13, "rev-vdW-DF2": 0.88, "optB88-vdW": 1.02, "HSE06-D3(BJ)": 1.08, "ωB97M-V": 1.12, "spread": "0.25 eV (22%)"}, "vibrations": "calculated", "log10_rate_per_molecule_per_second": {"r²SCAN+rVV10": [5.6, 8.0, 9.4], "rev-vdW-DF2": [8.4, 9.7, 10.4], "optB88-vdW": [6.9, 8.9, 10.0], "HSE06-D3(BJ)": [6.2, 8.4, 9.5], "ωB97M-V": [5.7, 7.9, 9.1], "spread": [2.8, 1.8, 1.3]}, "notes_on_the_results": {"doubts": ["The step C₂H₅O* + H* → EtOH uses up a cell's 1 remaining acidic H, so by itself it can take at most 1 of its 7 molecules, and only thins the layer."]}}, "loss_by_H₂": {"equation": "C₂H₅O* + H₂ → EtOH + H*", "reaction_energy_with_the_by_product_in_the_gas_eV": {"r²SCAN+rVV10": 1.65, "rev-vdW-DF2": 1.55, "optB88-vdW": 1.73, "HSE06-D3(BJ)": 1.49, "ωB97M-V": 1.58, "spread": "0.24 eV (15%)"}, "vibrations": "calculated", "log10_rate_per_molecule_per_second": {"r²SCAN+rVV10": [-11.8, -8.0, -5.6], "rev-vdW-DF2": [-10.8, -7.5, -5.6], "optB88-vdW": [-12.8, -8.8, -6.2], "HSE06-D3(BJ)": [-10.1, -7.0, -5.2], "ωB97M-V": [-11.1, -7.7, -5.8], "spread": [2.7, 1.8, 1.0]}}}}, "precursor_on_a_full_layer": {"Ru(0001)": {"note": "These take the layer as given, though r²SCAN+rVV10 doesn't show it to stay at 150 or 250 or 350 °C.", "cell": "1.57 nm², with 172 atoms in the slab and its layer, 2×2 k-points and a cutoff of 540 eV", "not_searched": ["The clean face's reaction Ru(EtCp)₂ → Ru(EtCp)* + EtCp* wasn't searched here."], "whole_molecule": {"held_by": "no bond or hydrogen bond, going by distances", "shortest_distances_Å": {"its Ru to an inhibitor's H": 2.95}, "height_of_its_Ru_above_the_undisturbed_layer's_highest_heavy_atom_Å": 3.2, "bader_charge_of_the_bound_molecule_e": 0.02, "binding_energy_eV": {"r²SCAN+rVV10": -0.65, "rev-vdW-DF2": -0.55, "optB88-vdW": -0.86, "spread": "0.31 eV (48%)"}, "vibrations": "estimated", "desorption": {"log10_prefactor_per_second_at_250_C": 18.2, "log10_rate_constant_per_second": {"r²SCAN+rVV10": [11.8, 13.0, "at once"], "rev-vdW-DF2": ["at once", "at once", "at once"], "optB88-vdW": [9.3, 11.0, 12.2]}}}, "fastest_reaction_by_r²SCAN+rVV10_at_250_C": {"equation": "Ru(EtCp)₂ → C₁₄H₁₇Ru* + H*, by C–H scission", "doubts": ["Some of these results are doubtful; see the notes after them."], "sort": "scission of one of its C–H bonds", "lengths_at_its_top_Å": {"C–H, parting": 1.53}, "reaction_energy_eV": {"r²SCAN+rVV10": -0.08, "rev-vdW-DF2": 0.24, "optB88-vdW": 0.04, "spread": "0.32 eV"}, "vibrations": "estimated", "log10_prefactor_per_second_at_250_C": 12.7, "notes_on_the_results": {"doubts": ["By r²SCAN+rVV10 at 250 °C its H could return within a second, so its rate holds only if that H is carried off.", "The search moved inhibitors by up to 2.7 Å across the face, and the energies include that. No barrier to those moves was calculated, so the layer may block more than this shows."]}}}, "HfO₂": {"note": "These take the layer as given, though r²SCAN+rVV10 doesn't show it to stay at 150 or 250 or 350 °C.", "cell": "1.19 nm², with 147 atoms in the slab and its layer, 1×1 k-points and a cutoff of 540 eV", "not_searched": ["The clean face's reaction Ru(EtCp)₂ → Ru(EtCp)* + EtCp* wasn't searched here."], "whole_molecule": {"held_by": "no bond or hydrogen bond, going by distances", "shortest_distances_Å": {"its C to an inhibitor's H": 2.63}, "height_of_its_Ru_above_the_undisturbed_layer's_highest_heavy_atom_Å": 0.5, "bader_charge_of_the_bound_molecule_e": 0.01, "binding_energy_eV": {"r²SCAN+rVV10": -0.78, "rev-vdW-DF2": -0.71, "optB88-vdW": -1.07, "HSE06-D3(BJ)": -0.86, "ωB97M-V": -0.92, "spread": "0.36 eV (46%)"}, "vibrations": "estimated", "desorption": {"log10_prefactor_per_second_at_250_C": 18.2, "log10_rate_constant_per_second": {"r²SCAN+rVV10": [10.3, 11.8, 12.8], "rev-vdW-DF2": [11.1, 12.5, "at once"], "optB88-vdW": [6.8, 9.0, 10.5], "HSE06-D3(BJ)": [9.3, 11.0, 12.2], "ωB97M-V": [8.6, 10.5, 11.7], "spread": [4.3, 3.5, null]}}}}}, "precursor_on_a_layer_with_one_molecule_missing": {"Ru(0001)": {"note": "These take the layer as given, though r²SCAN+rVV10 doesn't show it to stay at 150 or 250 or 350 °C.", "cell": "1.57 nm², with 164 atoms in the slab and its layer, 2×2 k-points and a cutoff of 540 eV", "not_searched": ["The clean face's reaction Ru(EtCp)₂ → Ru(EtCp)* + EtCp* wasn't searched here."], "whole_molecule": {"held_by": "no bond or hydrogen bond, going by distances", "shortest_distances_Å": {"its H to an inhibitor's H": 2.19}, "height_of_its_Ru_above_the_undisturbed_layer's_highest_heavy_atom_Å": 3.4, "bader_charge_of_the_bound_molecule_e": 0.01, "binding_energy_eV": {"r²SCAN+rVV10": -0.71, "rev-vdW-DF2": -0.61, "optB88-vdW": -0.88, "spread": "0.27 eV (38%)"}, "vibrations": "estimated", "desorption": {"log10_prefactor_per_second_at_250_C": 18.2, "log10_rate_constant_per_second": {"r²SCAN+rVV10": [11.1, 12.5, "at once"], "rev-vdW-DF2": [12.4, "at once", "at once"], "optB88-vdW": [9.1, 10.9, 12.1], "spread": [3.3, null, null]}}}, "fastest_reaction_by_r²SCAN+rVV10_at_250_C": {"equation": "Ru(EtCp)₂ → C₁₄H₁₇Ru* + H*, by C–H scission", "doubts": ["Some of these results are doubtful; see the notes after them."], "sort": "scission of one of its C–H bonds", "lengths_at_its_top_Å": {"C–H, parting": 1.52}, "reaction_energy_eV": {"r²SCAN+rVV10": -0.28, "rev-vdW-DF2": 0.2, "optB88-vdW": -0.06, "spread": "0.48 eV (171%)"}, "vibrations": "estimated", "log10_prefactor_per_second_at_250_C": 12.3, "notes_on_the_results": {"doubts": ["By r²SCAN+rVV10 at 250 °C its H could return within a second, so its rate holds only if that H is carried off.", "Its saddle wasn't followed down to the reactants and the products.", "The search moved inhibitors by up to 1.6 Å across the face, and the energies include that. No barrier to those moves was calculated, so the layer may block more than this shows."]}}}, "HfO₂": {"note": "These take the layer as given, though r²SCAN+rVV10 doesn't show it to stay at 150 or 250 or 350 °C.", "cell": "1.19 nm², with 141 atoms in the slab and its layer, 1×1 k-points and a cutoff of 540 eV", "not_searched": ["The clean face's reaction Ru(EtCp)₂ → Ru(EtCp)* + EtCp* wasn't searched here."], "whole_molecule": {"held_by": "no bond or hydrogen bond, going by distances", "shortest_distances_Å": {"its H to an inhibitor's H": 2.09}, "height_of_its_Ru_above_the_undisturbed_layer's_highest_heavy_atom_Å": 0.1, "bader_charge_of_the_bound_molecule_e": 0.01, "binding_energy_eV": {"r²SCAN+rVV10": -0.9, "rev-vdW-DF2": -0.79, "optB88-vdW": -1.16, "HSE06-D3(BJ)": -0.98, "ωB97M-V": -1.04, "spread": "0.37 eV (41%)"}, "vibrations": "estimated", "desorption": {"log10_prefactor_per_second_at_250_C": 18.2, "log10_rate_constant_per_second": {"r²SCAN+rVV10": [8.9, 10.7, 11.9], "rev-vdW-DF2": [10.2, 11.7, 12.8], "optB88-vdW": [5.8, 8.2, 9.8], "HSE06-D3(BJ)": [7.9, 9.9, 11.2], "ωB97M-V": [7.2, 9.3, 10.7], "spread": [4.4, 3.5, 3.0]}}}, "fastest_reaction_by_r²SCAN+rVV10_at_250_C": {"equation": "O–H* + Ru(EtCp)₂ → O–Ru(EtCp)* + EtCpH", "doubts": ["Some of these results are doubtful; see the notes after them."], "sort": "exchange of its EtCp with the face's O–H", "lengths_at_its_top_Å": {"O–H, parting": 2.13, "H–C, forming": 1.1, "Ru–O, forming": 3.22}, "reaction_energy_with_the_by_product_in_the_gas_eV": {"r²SCAN+rVV10": 2.59, "rev-vdW-DF2": 2.59, "optB88-vdW": 2.27, "HSE06-D3(BJ)": 2.58, "ωB97M-V": 2.67, "spread": "0.40 eV (15%)"}, "desorption_barrier_of_the_by_product_eV": {"r²SCAN+rVV10": 0.81, "rev-vdW-DF2": 0.72, "optB88-vdW": 0.93, "HSE06-D3(BJ)": 0.6, "ωB97M-V": 0.85, "spread": "0.33 eV (41%)"}, "vibrations": "estimated", "log10_prefactor_per_second_at_250_C": 12.1, "notes_on_the_results": {"doubts": ["Its saddle wasn't followed down to the reactants and the products.", "Other bonds changed too, or an inhibitor was pushed up, and the energies include that."]}}}}, "comparison": {"about": "These are calculated steps on ideal slabs, and no forecast of whether or where a film grows, even where the methods agree. A rule that we built on such steps called 22 of 50 published cases of selective deposition rightly (44%), where always saying “no selectivity” gets 25. What follows comes from the same states as the rates above. The precursor's uptake is how often an empty site gains it for at least a second. Where the bound molecule stays that long, every collision is assumed to count, less any that a calculated saddle before that state turns back. Otherwise it's the collisions times the chance of its likeliest reaction that leaves its central atom there. It has a range where a product can fall back or carry that atom off, or where the whole molecule, if it ignored its neighbours, would fill most sites but leaves within a second, as the further step that uses that state up takes a second or no time. Where r²SCAN+rVV10 has a by-product leave within that second, its calculated exit is the further step, and gives no range. By our own criterion the inhibitor stays where a lone molecule takes the layer's form within 100 s at 100 Pa, and then can't return to the gas within a second. A form that loses an H to a metal, or an acidic one to a bare metallic nitride's N or a metal's adsorbed O (whose hop to the metal is assumed), stays instead unless it's over 0.2 eV uphill in free energy, with that H adsorbed or gone as H₂ at 0.1 Pa, and always where we lack the H's energy. The layer is then taken to be complete, unless heat removes one of its molecules, or takes one over the top of a scission on a metal (other than a β hydrogen's), within a second, which may only thin it, and the precursor then has no rate. Nor has it where a form that wouldn't last crosses such a top, or loses one of two fragments other than H, sooner than it returns to the gas. Otherwise, where no form stays the surface is taken to be clean, though a few molecules may still break there, and where only another form does, whose layer wasn't calculated, the precursor has no rate. A layer is full by our own cut-off on what a further molecule gains, and a missing molecule's site is as it was before the inhibitor came. Further bonds, cross-links and reactions of a molecule's leftover ligands are left out, and only a few sorts of loss were searched. A form that has given off a by-product is assumed not to return, though on a hydroxylated oxide it might, by taking a neighbouring OH's proton.", "the_inhibitor's_fate": {"Ru(0001)": {"r²SCAN+rVV10": ["thins or decomposes", "thins or decomposes", "thins or decomposes"], "rev-vdW-DF2": ["thins or decomposes", "thins or decomposes", "thins or decomposes"], "optB88-vdW": ["thins or decomposes", "thins or decomposes", "thins or decomposes"]}, "HfO₂": {"r²SCAN+rVV10": ["is thinned by heat", "is thinned by heat", "is thinned by heat"], "rev-vdW-DF2": ["is thinned by heat", "is thinned by heat", "is thinned by heat"], "optB88-vdW": ["is thinned by heat", "is thinned by heat", "is thinned by heat"], "HSE06-D3(BJ)": ["is thinned by heat", "is thinned by heat", "is thinned by heat"], "ωB97M-V": ["is thinned by heat", "is thinned by heat", "is thinned by heat"]}}, "log10_of_the_precursor's_uptake_on_Ru(0001)_over_that_on_HfO₂": {"without the inhibitor": {"r²SCAN+rVV10": ["0.0 to 15.3", 13.0, 11.7], "rev-vdW-DF2": [16.9, 14.3, 12.9], "optB88-vdW": ["0.0 to 13.0", "0.0 to 10.7", 9.6], "spread": [16.9, 14.3, 3.3]}}, "at_250_C": {"the inhibitor": "By r²SCAN+rVV10, on Ru(0001) the inhibitor thins or decomposes, and on HfO₂ it is thinned by heat. On Ru(0001) the layer's form lasts only if the H that it loses is carried off. On Ru(0001) heat removes a better-held molecule of the layer in about 10^-6 s (C₂H₅O* → C₂H₄O + H*, +1.3 eV). What that leaves can differ from the calculated gap. On HfO₂ heat removes a better-held molecule of the layer in about 10^-8 s (C₂H₅O* + H* → EtOH, +1.1 eV), but that uses up the acidic H, and so only thins it. What that leaves can differ from the calculated gap.", "without the inhibitor": "By r²SCAN+rVV10, on Ru(0001) the precursor binds by 3.2 eV and stays, and is assumed to be taken up at every collision, which is an upper limit, as any barrier on its way in is left out. On Ru(0001) its bound state already has a bond far longer than in the gas, and so is partly reacted. On HfO₂ the precursor is taken up by reacting (O–H* + Ru(EtCp)₂ → O–Ru(EtCp)* + EtCpH), at about 10^-9 s⁻¹. Its calculated uptake is at least tenfold faster on Ru(0001) by r²SCAN+rVV10 and rev-vdW-DF2, but left undecided between the two by optB88-vdW."}}, "run_times": {"about": "Measured hours of all the calculations that this pair draws on, most of which other records share. A card is a GPU.", "programs": ["dft", "dft", "PET-MAD-S 1.6.0", "simple-dftd3 1.7"], "r²SCAN+rVV10": {"core_hours": 2267.31, "card_hours": 0.55}, "rev-vdW-DF2": {"core_hours": 281.64}, "optB88-vdW": {"core_hours": 274.56}, "HSE06-D3(BJ)": {"core_hours": 9.75, "card_hours": 0.3}, "ωB97M-V": {"core_hours": 41.9, "card_hours": 0.7}, "searches, and other runs": {"core_hours": 916.46, "card_hours": 0.35}}}